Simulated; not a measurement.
{"material": "A free film of θ (C2/m) Al2O3 with (100) faces, 2 layers of cations thick, at its crystal's own lattice, bare", "series": ["A free film of θ (C2/m) Al2O3 with (100) faces, at its crystal's own lattice, bare. What changes is the thickness."], "method": "Plane-wave PAW DFT in VASP 6.6.1, with static nuclei and a 600 eV cutoff, on a neutral periodic film of Al4O6 with 14 Å of vacuum and a dipole correction. It was cut from the crystal's r²SCAN+rVV10 structure (indexed on a cell of 11.771, 2.904 and 5.610 Å at 90.0°, 104.0° and 90.0°), with a face of 2.904 × 5.610 Å at 90.0°. Energies are on a 3×2 k-mesh that is shifted off Γ. Levels are on a 4×2 one with Γ, which can miss a band's edge, and so are HSE06's energies, as differences from r²SCAN+rVV10's. One-shot HSE06 is HSE06's energy and levels on r²SCAN+rVV10's orbitals, without self-consistency. There is no vibrational energy, substrate or electrode. The learned potential PET-MAD, with an electrostatic term of ours, relaxed 278 arrangements of a face on 2 cuts between the layers of cations, with the inside held, and then 10 whole films. It also relaxed 1 start made from the forms that like films take at another thickness or strain, in a smaller cell or in a like compound. With steps from PET-MAD, r²SCAN+rVV10 relaxed 1 structure. No larger cell was searched, and no other phase unless this film or a like one fell into it. Every atom was free, with no symmetry. The other functionals' values are single points on that structure and on its crystal's. By our own marks, a film keeps its phase if at most a twentieth of its middle layers' bonds break, as few are new, and as vectors they lie within 0.35 Å of the crystal's on average. A bond that moves by over 1.2 Å counts as broken.", "known_errors": ["r²SCAN+rVV10's bare surface energies, as means over Wulff shapes, against 17 measured on oxides, nearly all by calorimetry on powders: 28% off on average (our mark is 25%), and 7 are too large in size; the changes between them are 79% off (mark 50%), and 37 of 49 go the right way. This missed our marks. The measurements disagree too: monoclinic ZrO2 has 3.45 J/m² by its heat of solution (Radha et al., 2009), and 1.93 by that of adsorbing water (Drazin and Castro, 2015).", "r²SCAN+rVV10's shifts of the outer atoms, against 18 from diffraction on TiO2, Al2O3, MgO and ZnO: 64% off on average (our mark is 40%), and 12 are too large in size; 16 of 18 have the right sign. This missed our marks.", "The crystals' ionisation energies in HSE06, one-shot or self-consistent, against 9 from photoemission on oxides and GaN: 7% off on average (our mark is 10%), and 3 are too large in size; the changes between them are 71% off (mark 50%), and 24 of 27 go the right way. This missed our marks.", "A search with twice the effort, from another seed, found a lower form, by over 0.02 J/m², in 0 of 40 bare films that keep their phase. The largest gain was 0.00 J/m², or 0% of their mean surface energy.", "The records give the forms so found, but a film with no such start may have missed as much.", "In PBEsol, Quantum ESPRESSO's energies for each area differ from VASP's by 1.1% on average, in 82 of our bare films.", "On average over the 27 of our bare Al2O3 films that had both, one-shot HSE06 differs from self-consistent HSE06 by 0.2% in the energy for each area, +0.06 eV (+0.8%) in the ionisation energy and -0.01 eV (-0.2%) in the gap."], "thickness_at_the_crystal's_density_nm": 0.57, "r²SCAN+rVV10_phase": "Of the 12 bonds that its middle has as cut, it has broken 0, and it has made 0 new. As vectors they lie 0.13 Å from the crystal's. The coordination there is 4.5. So it keeps its phase.", "energies": {"about": "The film's energy over that of its crystal, for the area of its two faces, so it's their mean.", "surface_energy_J_per_m2": {"r²SCAN+rVV10": 0.935, "r²SCAN": 0.744, "PBEsol": 0.683, "LDA": 0.87, "one-shot HSE06": 0.622, "HSE06": 0.621, "spread_as_percent_of_the_main_value": 34}, "the_compound's_usual_phase": "α (corundum, R-3c)", "the_film's_energy_over_that_phase's_crystal_meV_per_cation": {"r²SCAN+rVV10": 552.0, "r²SCAN": 432.7, "PBEsol": 442.1, "LDA": 569.9, "one-shot HSE06": 361.2, "HSE06": 360.4}, "its_own_crystal's_part_of_that_meV_per_cation": {"r²SCAN+rVV10": 76.9, "r²SCAN": 54.6, "PBEsol": 94.7, "LDA": 127.8, "one-shot HSE06": 45.1, "HSE06": 44.9}}, "r²SCAN+rVV10_stress": {"about": "The film's stress beyond its crystal's, as the mean of its two faces. It's positive where a face would shrink, and x is along the cell's first axis.", "surface_stress_N_per_m": {"xx": 3.97, "yy": 2.27, "xy": 0.0}}, "levels_eV": {"the_top's_vacuum_over_the_bottom's": {"r²SCAN+rVV10": -0.01, "r²SCAN": -0.01, "PBEsol": -0.01, "LDA": -0.01, "HSE06": -0.01}, "about_the_edges": "Against the vacuum beside each face. The film's own edges are its last filled and first empty levels, wherever in the film they lie. The crystal's edges are those of the bulk, placed by the mean potential at the middle layers' cations, so they leave out surface states and confinement.", "the_film's_own_edges": {"r²SCAN+rVV10": {"top": {"ionisation_energy": 7.36, "electron_affinity": 2.17}, "bottom": {"ionisation_energy": 7.37, "electron_affinity": 2.17}, "gap": 5.19}, "one-shot HSE06": {"top": {"ionisation_energy": 8.22, "electron_affinity": 2.06}, "bottom": {"ionisation_energy": 8.22, "electron_affinity": 2.07}, "gap": 6.16}, "HSE06": {"top": {"ionisation_energy": 8.16, "electron_affinity": 1.98}, "bottom": {"ionisation_energy": 8.17, "electron_affinity": 1.99}, "gap": 6.18}}, "the_crystal's_edges": {"r²SCAN+rVV10": {"top": {"ionisation_energy": 7.1, "electron_affinity": 1.54}, "bottom": {"ionisation_energy": 7.11, "electron_affinity": 1.55}, "gap": 5.56}, "one-shot HSE06": {"top": {"ionisation_energy": 7.95, "electron_affinity": 1.38}, "bottom": {"ionisation_energy": 7.96, "electron_affinity": 1.39}, "gap": 6.57}, "HSE06": {"top": {"ionisation_energy": 7.89, "electron_affinity": 1.28}, "bottom": {"ionisation_energy": 7.9, "electron_affinity": 1.29}, "gap": 6.61}}}, "r²SCAN+rVV10_structure": {"about": "Coordinations are Hoppe's effective ones, with their weighted bond lengths. An anion's charge is Bader's, with its hydrogens'. A face's anions are those down to 1.2 Å under its outer layer of cations.", "space_group_within_0.05_A": "Pmma", "its_cut_leaves_two_like_faces": true, "the_crystal": {"coordination": 4.9, "bond_A": 1.85, "bader_charge_e": 2.5, "anions": ["4 O on 3 cations at 1.81 Å, -1.66 e", "2 O on 4 cations at 1.93 Å, -1.68 e"]}, "layers_of_cations_from_the_top": {"coordination": [4.5, 4.5], "bond_A": [1.836, 1.836], "bader_charge_e": [2.5, 2.5]}, "spacings_between_them_A": [2.828], "their_changes_from_the_crystal's_percent": [-0.5], "each_face's_anions_and_any_foreign_ones_inside": {"top": ["2 O on 3 cations at 1.87 Å, -1.66 e"], "bottom": ["2 O on 3 cations at 1.87 Å, -1.66 e"]}, "cell_A": [[2.904, 0.0, 0.0], [0.0, 5.61, 0.0], [0.0, 0.0, 17.9]], "fractional_positions": {"O": "0.4932 0.7693 0.6086; 0.4932 0.2013 0.6085; 0.9932 0.4853 0.5093; 0.9933 0.9853 0.4907; 0.4932 0.2693 0.3914; 0.4933 0.7013 0.3914", "Al": "0.9932 0.9853 0.5929; 0.4932 0.4853 0.5651; 0.4933 0.9853 0.4349; 0.9933 0.4853 0.4071"}}, "run_times": ["a crystal's r²SCAN+rVV10 relaxation in VASP, with steps from PET-MAD (10 atoms): 394 s on 16 vCPUs (Intel Xeon).", "a search of the faces with the learned potential PET-MAD, 2 runs (10 atoms): 92 to 96 s each on 16 vCPUs (AMD EPYC).", "a film's r²SCAN+rVV10 relaxation in VASP, with steps from PET-MAD (10 atoms): 149 s on 8 vCPUs (Intel Xeon).", "relaxations with the learned potential PET-MAD (10 atoms): 22 s on 8 vCPUs (AMD EPYC).", "a film's single points in VASP, in r²SCAN+rVV10, r²SCAN, PBEsol and the LDA, with Bader's charges by critic2 (10 atoms): 212 s on 8 vCPUs (Intel Xeon).", "a film's one-shot HSE06 single point in VASP, after one in r²SCAN+rVV10 (10 atoms): 121 s on 8 vCPUs (AMD EPYC).", "a film's HSE06 single point in VASP, after one in r²SCAN+rVV10 (10 atoms): 178 s on 16 vCPUs (AMD EPYC).", "a crystal's single points in VASP, in r²SCAN+rVV10, r²SCAN, PBEsol and the LDA, with Bader's charges by critic2, 2 runs (10 atoms): 132 to 185 s each on 8 vCPUs (AMD EPYC).", "a crystal's one-shot HSE06 single point in VASP, after one in r²SCAN+rVV10, 3 runs (10 atoms): 91 to 212 s each on 8 vCPUs (AMD EPYC).", "a crystal's HSE06 single point in VASP, after one in r²SCAN+rVV10 (10 atoms): 283 s on 16 vCPUs (AMD EPYC).", "a crystal's single points in VASP, in r²SCAN+rVV10, r²SCAN, PBEsol and the LDA, with Bader's charges by critic2 (10 atoms): 132 s on 16 vCPUs (AMD EPYC).", "a crystal's HSE06 single point in VASP, after one in r²SCAN+rVV10, 2 runs (10 atoms): 512 to 780 s each on 32 vCPUs (AMD EPYC).", "a crystal's r²SCAN+rVV10 relaxation in VASP, with steps from PET-MAD (10 atoms): 409 s on 8 vCPUs (AMD EPYC)."]}